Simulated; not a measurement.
{"formula": "La2Pt4CuZn3", "space_group": "P-4m2", "property": "orbital make-up of the electronic states", "method": {"name": "r²SCAN, with Löwdin's projections of the states", "program": "our DFT code", "known_error": "In our tests on 61 crystals, our DFT code and VASP agreed within 0.05 eV on a centre and 1 point on a share nine times in ten, but another choice of orbitals often changes a share by 10 to 60% of itself, and typically moves a centre by 0.1 eV, or by 0.3 for an early metal's d and 0.7 for a metal's p."}, "notes": ["Our DFT code projects the states on free atoms' orbitals, made orthogonal by Löwdin's method, and our own script averages over energy, so counts and shares are approximate.", "A shell's centre is the mean energy of the middle 80% of its filled states, over all its element's atoms, and its marks are the means around their 10% and 90% points. Its count includes its share of the bonds, so a formally empty shell has one too.", "In our tests against measurement (in arXiv:1505.05245 and arXiv:2007.11150), r²SCAN put the d states of Zn and Cd 1.6 to 3.2 eV too high.", "Energies are from the Fermi level, and states are counted down to −12 eV, or −17 for La 5d and Zn 3d. A shell may have gaps between its marks, so its centre is a mean and needn't be a level. Weight in a distant band can pull a mark far out, and the centre too.", "Densities of states are of both spins, and are converged to about 5%, except beside narrow peaks and in dips. Those at the Fermi level are averaged over about 0.1 eV, so beside a steep edge they take in its tail.", "The d shell of La is wide enough to take in part of the neighbours' states, so its weight in the filled states and at the Fermi level can be too high.", "The f shell of La is empty in the free atom, so its count is mixed in from other states, and its weight in the filled states and at the Fermi level depends much on the projection.", "These states are calculated without spin–orbit coupling, which would split Pt 5d."], "caution": "Some of these results are doubtful; see the notes after them.", "values": {"filled_shells": {"La 5d": {"electrons_per_atom": 2.2, "centre_eV": -3.0, "lower_mark_eV": -6.2, "upper_mark_eV": -0.4}, "La 4f": {"electrons_per_atom": 0.2, "centre_eV": -2.33, "lower_mark_eV": -4.9, "upper_mark_eV": -0.3}, "Pt 5d": {"electrons_per_atom": 9.2, "centre_eV": -3.35, "lower_mark_eV": -5.2, "upper_mark_eV": -1.9}, "Cu 3d": {"electrons_per_atom": 9.8, "centre_eV": -2.69, "lower_mark_eV": -4.1, "upper_mark_eV": -1.6}, "Zn 3d": {"electrons_per_atom": 9.9, "centre_eV": -7.38, "lower_mark_eV": -7.5, "upper_mark_eV": -6.6}}, "states_at_the_fermi_level_per_eV_per_atom": 0.41, "mean_states_per_eV_per_atom_in_ranges_from_the_fermi_level": {"−1.5 to 0 eV": 0.4, "−0.3 to 0 eV": 0.43, "0 to 0.3 eV": 0.42, "0 to 1.5 eV": 0.6}, "shares_at_the_fermi_level_percent": {"La 5d": 34, "Pt 5d": 17, "La 4f": 4, "Cu 3d": 2, "Zn 3d": 1, "the rest": 41}, "states_at_the_fermi_level_per_eV_per_atom_of_its_element": {"La 5d": 0.71, "La 4f": 0.081, "Pt 5d": 0.18, "Cu 3d": 0.097, "Zn 3d": 0.011}}, "structure": {"cell": {"a": 4.184, "c": 10.798}, "sites": [["La", "2g", 0, 0.5, 0.251], ["Pt", "1a", 0, 0, 0], ["Pt", "1b", 0.5, 0.5, 0], ["Pt", "2g", 0, 0.5, 0.638], ["Cu", "1c", 0.5, 0.5, 0.5], ["Zn", "1d", 0, 0, 0.5], ["Zn", "2g", 0, 0.5, 0.8694]], "relaxed_in": "r²SCAN", "starting_structure": "a calculated one from the Alexandria database"}, "ground_state": {"method": "r²SCAN", "program": "our DFT code", "energy_above_hull_meV_per_atom": 40, "magnetic_order": "none"}, "notes_on_the_results": {"notes": ["Within 1.5 eV of the Fermi level the density of states, per eV and atom and averaged over about 0.1 eV, is highest (0.99) at +1.00 eV. Within 1.5 eV of the Fermi level it is lowest (0.23) at −0.60 eV.", "The rest of the states lies in shells that aren't named, such as most elements' outer s, or in no orbital, as between the atoms. At the Fermi level it is so large that the named shells are a poor description. Most metals' empty p shells aren't projected on, so their neighbours' counts and shares take in part of that weight."]}, "run_times": {"this_property": ["Our DFT code, r²SCAN single point with density of states (10 atoms, 324 k-points, 1,536-point k-mesh for the density of states): 36 s on 16 vCPUs (AMD EPYC)."]}}